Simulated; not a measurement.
{"formula": "Zr2NiRuBi2", "space_group": "I-42d", "property": "dielectric response", "method": {"name": "r²SCAN perturbation theory, at 0 K", "program": "dft", "known_error": "In our tests of r²SCAN on salts of Pb or Bi, without spin–orbit coupling, the static permittivity was typically 17% from the measured one and up to 68% (12 crystals), and the electronic permittivity was typically 26% too low where it was over 10 (6 crystals)."}, "notes": ["The indices and the reflectance, at normal incidence, hold well below the gap and above the vibrations, and the polarisability is by Clausius and Mossotti's relation. A single permittivity is a mean over directions, and the single index and the reflectance follow from the mean electronic permittivity. The principal indices are listed lowest first, and the birefringence is their spread.", "Tensors have x along a and y in the plane of a and b, and a Born tensor is that of the atom at its site's listed position, with a row for each direction of the field.", "The listed frequencies are harmonic, at Γ and transverse, with each degenerate set given once. Stability away from Γ wasn't calculated.", "The static permittivity is for a cell that keeps its shape, so it leaves out any part from a piezoelectric strain.", "The remaining notes are on the crystal's structure and ground state.", "Without spin–orbit coupling, the gap in r²SCAN of a compound of Pb, Bi or Po can be far wider than the real one, as it is in PbTe and Bi₂Te₃."], "caution": "Some of these results are doubtful; see the notes after them.", "structure": {"cell": {"a": 6.333, "c": 12.638}, "sites": [["Zr", "8d", 0.2538, 0.25, 0.125], ["Ni", "4a", 0, 0, 0], ["Ru", "4b", 0, 0, 0.5], ["Bi", "8d", 0.7592, 0.25, 0.125]], "relaxed_in": "r²SCAN", "starting_structure": "a calculated one from the Open Quantum Materials Database"}, "values": {"static_permittivity": 27.8, "electronic_permittivity": 19.6, "ionic_permittivity": 8.2, "refractive_index": 4.43, "principal_refractive_indices": [4.419, 4.419, 4.445], "birefringence": 0.026, "reflectance_below_the_gap": 0.399, "electronic_polarisability_Å3_per_formula_unit": 26.1, "static_permittivity_tensor": [[27.4, 0, 0], [0, 27.4, 0], [0, 0, 28.7]], "electronic_permittivity_tensor": [[19.5, 0, 0], [0, 19.5, 0], [0, 0, 19.8]], "born_charges_e": [{"site": "Zr", "mean": 3.11, "tensor": [[2.98, 0, 0], [0, 3.16, -0.32], [0, -0.61, 3.19]]}, {"site": "Ni", "mean": -3.41, "tensor": [[-3.42, 0.12, 0], [-0.12, -3.42, 0], [0, 0, -3.38]]}, {"site": "Ru", "mean": -6.24, "tensor": [[-6.18, -0.11, 0], [0.11, -6.18, 0], [0, 0, -6.37]]}, {"site": "Bi", "mean": 1.72, "tensor": [[1.76, 0, 0], [0, 1.7, 0], [0, -0.17, 1.69]]}], "infrared_active_frequencies_cm-1": [79, 81, 107, 156, 157, 164, 165, 172, 181, 191, 196, 199, 201, 207], "permittivity_that_each_adds": [0.2, 0.01, 0.05, 0.21, 0.13, 0.02, 0.03, 0.0, 0.01, 0.06, 0.02, 2.09, 2.59, 2.79], "other_optical_frequencies_cm-1": [70, 83, 86, 97, 158, 189, 195, 203, 211, 211], "highest_polar_longitudinal_frequency_cm-1": 240}, "ground_state": {"method": "r²SCAN", "program": "dft", "energy_above_hull_meV_per_atom": 0, "magnetic_order": "none"}, "notes_on_the_results": {"notes": ["The k-mesh may be coarse for the vibrations. It wasn't refined further, since a small error in their forces would change the static permittivity by under 4%.", "The least direct gap is only 0.80 eV in r²SCAN, whose gaps are usually too narrow, and spin–orbit coupling is left out, so the electronic permittivity and the figures that follow from it may be far off.", "Of the 8.20 that the ions add to the mean permittivity, 2.79 comes from the vibration at 207 cm⁻¹ (kinetic energy 65% Ru and 23% Zr), 2.59 from that at 201 cm⁻¹ (37% Zr, 34% Ni and 28% Ru) and 2.09 from that at 199 cm⁻¹ (68% Ni, 15% Zr and 12% Ru). The lowest vibration that adds 0.1 or more is at 79 cm⁻¹ (74% Bi and 18% Zr), and adds 0.20. The polar vibrations' mean frequency, weighted by what each adds and taken over inverse squares, is 185 cm⁻¹.", "The lowest optical vibration's kinetic energy is 73% Bi and 27% Zr, and the highest one's 59% Ru and 40% Ni."]}, "run_times": {"this_property": ["r²SCAN DFPT Γ-point phonons, permittivity and Born charges with their ground state (12 atoms, 5×5×5 k-mesh, further k-points of its own for the field's response): 1.7 min on 16 vCPUs (Intel Xeon)."]}}